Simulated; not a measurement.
{"formula": "SrO", "space_group": "Fm-3m", "property": "point defect", "of": {"defect": "Cl on O's site"}, "method": {"name": "r²SCAN supercell at one k-point, searched from several starting structures in PBEsol, corrected for its size, and set against HSE06's band edges", "program": "VASP 6.6.1, with our DFT code for the band edges and the permittivity, and pydefect 0.10.1 for the correction", "known_error": "Twenty donors' levels were 0.15 eV from measured ones on average, but the seven deeper than 0.1 eV were 0.4 off and the worst 1.4; formation energies were 0.5 eV off for Schottky and Frenkel pairs, nearly all in halides, and a like calculation of neutral oxygen vacancies was 0.8 eV off."}, "notes": ["Charges from +1 to −1 were calculated, in a supercell of 54 atoms whose images lie 10.9 Å apart. There, at one mean-value k-point, away from Γ, VASP relaxed seven defect structures with PBEsol, and then, with r²SCAN, the best at each charge that the defect held. A relaxation stops, often at its first step in the second functional, once it is predicted to gain under 4 meV more in the first or 8 meV in the second, and that gain is counted. One that runs out of steps may have up to 50 meV left. The size correction (after Kumagai and Oba) uses a static permittivity of 17.0.", "A DX centre isn't ruled out, since the search has missed that deep state of charge −1 in other such donors. Only the nearest neighbours are listed, so longer bonds may be left out. HSE06 often makes so wide a gap too narrow, by a few tenths of an eV or, in the widest, by over 2 eV, so levels may lie further from one edge or both than is given, and one just inside the true gap may be missed. The edges' error also passes into the formation energies of charged states, and of those with a shallow or localised carrier.", "The remaining notes are on the crystal's structure and ground state.", "The gap in r²SCAN is typically 20 to 30% too narrow, by our tests."], "caution": "The crystal's structure or ground state is in some doubt; see the notes after the results.", "structure": {"cell": {"a": 5.16}, "sites": [["Sr", "4a", 0, 0, 0], ["O", "4b", 0.5, 0.5, 0.5]], "relaxed_in": "r²SCAN", "starting_structure": "a measured one from the Crystallography Open Database"}, "values": {"host_band_gap_eV": 4.8, "stable_charges": [1, 0], "transition_levels": [{"charges": "+1/0", "above_valence_band_eV": 4.77, "below_conduction_band_eV": 0.02, "kind": "shallow donor"}], "formation_energy_with_fermi_level_at_valence_band_top_eV": {"+1": -2.51, "0": 2.27}, "formation_energy_with_fermi_level_in_mid_gap_eV": -0.11, "growth_for_these_energies": {"favours_the_defect": "most", "chemical_potentials_from_elements_at_0_K_eV": {"Cl": -4.38, "O": -5.95}, "in_equilibrium_with": ["elemental Sr", "solid Sr₄OCl₆ from the Materials Project"]}}, "ground_state": {"method": "r²SCAN", "program": "our DFT code", "energy_above_hull_meV_per_atom": 0, "magnetic_order": "none"}, "notes_on_the_results": {"notes": ["Aligned by the mean electrostatic potential, HSE06's valence-band top lies 0.74 eV below r²SCAN's, and its conduction-band bottom 0.31 eV above r²SCAN's, whose gap is 3.75 eV with the supercell's settings. Unless it is said below, a deep level stays put while those edges move, so its depth changes by that edge's shift.", "The level (+1/0) is shallow: no deeper state of its electron was found by a search that began in PBEsol, and a hydrogen-like model with a calculated band mass of 0.51 free-electron masses binds it by roughly 0.024 eV.", "At a charge of +1, it has 6 Sr at 2.79 Å, where O had 6 Sr at 2.58 Å.", "Cl₂ and O₂ are taken as no richer than at 1000 K and 1 bar, and all else is at 0 K. With the Fermi level less than 2.51 eV above the valence-band top its energy is below zero, so it would form until it had pushed the Fermi level back.", "The remaining notes are on the crystal's structure and ground state.", "Learned potentials relaxed some other structures of this formula and put them higher, and DFT didn't calculate them, so one may still be lower."]}, "run_times": {"this_property": ["Our DFT code, r²SCAN single point (2 atoms, 7×7×7 k-mesh): 2 s on 4 vCPUs (AMD EPYC).", "Our DFT code, HSE06 single point with band energies (2 atoms, 5×5×5 k-mesh, bands at 2 k-points): 4 s on 16 vCPUs (AMD EPYC).", "Our DFT code, r²SCAN single point with band energies (2 atoms, 8×8×8 k-mesh, bands at 4 k-points): 2 s on 4 vCPUs (AMD EPYC).", "Our DFT code, r²SCAN DFPT Γ-point phonons, permittivity and Born charges with their ground state (2 atoms, 7×7×7 k-mesh, 7×7×7 k-mesh for the density and further k-points of its own for the field's response): 7 s on 4 vCPUs (AMD EPYC).", "pydefect, finite-size charge corrections, 6 runs: 2 s each on 4 vCPUs, summing to 12 s.", "Its runs, timed or not, include those on the perfect crystal, and any on an element, but not those behind its hull of competing phases."]}}